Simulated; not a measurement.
{"film": "amorphous In–Ga oxide (In:Ga = 1:2)", "defect": "one added H", "method": "Plane-wave PAW DFT in VASP 6.6.1, with the potentials In_d, Ga_d_GW, Zn, O and H, at 450 eV, in a periodic amorphous cell of about 72 metal atoms, made self-consistent at the one k-point (¼, ¼, ¼). Each run begins with a rough one in PBEsol, which in a charged cell gives a BRMIX warning, as it starts from neutral atoms. Every run is a single point at a structure that r²SCAN relaxed in our DFT code, in a cell that a learned potential had quenched. A defect's structure is a minimum from a search about one site. It needn't be the lowest there, nor its charge the stable one. The cell has one defect for about 100 O, and a uniform background cancels any charge. Its O are matched to the perfect film's by the least movement, which also names any vacant site, and a distance from the defect is from the nearest of that site and its H. r²SCAN and LAK are meta-GGAs, and HSE06 is a screened hybrid. A shift is a core electron's binding energy, as XPS sees it, less its element's mean in the perfect cell. An initial-state shift has no hole, and is that of the depth of r²SCAN's 1s level, for the metals too. A shift with the hole comes from the cost in total energy of taking an electron from one atom's O 1s, In 3d, Ga 2p or Zn 2p shell and out of the cell, while the valence electrons relax, without spin, and the atoms and the other core electrons are held. That cost less the 1s level's depth is set against its mean over eight O, or two atoms of that metal, drawn at random from the perfect cell, and the difference is added to the initial-state shift. A defect's cell is aligned with the perfect one on the levels of the half of the atoms that lie furthest from the defect. The atoms described are any hydroxyl's O, the nearest metal to any H on metal and, where electrons are trapped, the nearby metal or pair of metals whose spheres gain most s electrons in r²SCAN. Beside an H, those must also match the metals that hold the electrons in our DFT code. If that leaves no O or no metal, the most changed one is added, which is that within 4 Å whose 1s level the defect moves most, up or down. In, Ga and Zn count as bonded to O within 2.65, 2.35 and 2.5 Å, and to H within 2.45, 2.2 and 2.25, and H to O within 1.3.", "film's_making": "The film is modelled by 8 cubic, periodic and stoichiometric cells of 180 atoms, with no surface and no hydrogen of their own. A learned potential cooled each from a melt, at 10 K/ps from 1,900 to 700 K, at no pressure. r²SCAN relaxed the cells to zero pressure, though a cube keeps a shear stress of about 1 GPa, and aged them: it put a vacancy (neutral, and +2) or a proton at each O, or a hydride beside each metal atom, relaxed, undid that and relaxed again, and kept any form that was over 0.04 eV lower with no O–O or metal–metal bond. A wider search can still find lower ones. A sputtered or ALD film isn't made so, and its structure may differ.", "known_errors": "An initial-state shift can have the wrong sign beside a defect: in our first 450 or so defects, r²SCAN's hole added 0.4 to 1.0 eV at a hydroxyl, and took 0.3 to 1.0 eV from a metal with trapped electrons, 0.2 ± 0.1 from a hydride's metal and 0.1 ± 0.2 from an O beside a vacancy. Beside a charged defect that was alone, with no free carriers, the shifts would be roughly 0.2 eV higher for each positive charge and lower for each negative one, which can be 100% of them, and that isn't added. The few drawn atoms leave the zero of the shifts with a hole unsure by about 0.04 eV, or 8% of a shift of 0.5 eV. In five defects' cells, a cutoff of 600 eV or four k-points moved r²SCAN's shifts by at most 0.01 eV, or 2% of their mean size. Between gases, such shifts were within about 5% of those of PySCF with all electrons, though each metal had only two or three gases. No larger cell was tried, and no second code has repeated a film.", "lab_check": "Against hydroxyls' measured O 1s shifts in eight crystalline hydroxides and oxyhydroxides, r²SCAN's were 14% (0.16 eV) off on average, mostly too small, which passes our bar of 25%. LAK's and HSE06's were 12% off. In amorphous InGaZnO₄, ZnGa₂O₄ and ZnAl₂O₄, seven separations of O 1s from a metal's line, less the same in that metal's own oxide, were 92% (0.23 eV) off in r²SCAN, which misses that bar, though the sources themselves scatter by 0.1 to 0.3 eV. The shifts of metal–metal bonds in GaSe and InSe had the right sign and were 33% too small, but are too few for a test. No shift at a vacancy or a hydride was checked.", "series": "XPS shifts: added H atoms in amorphous In–Ga oxide (In:Ga = 1:2)", "cell": {"name": "cell 7, site 89", "atoms_with_no_defect": "In24 Ga48 O108", "side_Å": 13.11, "film's_density_g/cm³": 5.82}, "charge": "+1", "hydrogen_is": "a hydroxyl", "atoms_within_4_Å_of_the_defect_or_described_below,_by_their_numbers_in_this_cell,_xyz_in_Å": "H 180: 0.00 0.00 0.00; O 95: 0.19 -0.07 -0.95; O 126: -1.36 -0.10 1.52; O 174: 0.73 1.78 1.46; Ga 48: -1.32 -0.11 -2.14; In 6: 2.04 -1.10 -1.20; Ga 55: -1.12 1.73 1.75; Ga 65: -2.62 -0.98 0.43; O 137: -2.71 0.21 -1.03; O 120: 2.64 -0.94 0.80; O 72: 2.73 1.16 -0.78; O 89: 0.43 -1.98 2.40; In 16: 1.46 2.82 -0.30; O 144: -1.79 -2.74 0.06; O 92: -1.68 2.79 0.35; O 73: 1.00 -3.21 -0.09; O 162: -0.89 -1.77 -2.80; Ga 44: -0.50 -3.21 1.38; Ga 41: -1.09 -1.08 3.21; O 85: 0.35 3.12 -2.02; Ga 70: 2.25 -1.96 2.27; O 133: -0.82 0.77 -3.64; Ga 25: 3.66 0.66 0.89; In 13: -0.34 -3.54 -1.79", "about_this_form": ["A wider search in r²SCAN has since found a lower form at this site and charge."], "atoms": [{"line": "O 1s of atom 95", "is": "a hydroxyl's O", "neighbours_(and_how_many_O_each_metal_has)": "Ga at 1.92 Å (4 O), In at 2.13 Å (6 O); H at 0.976 Å", "from_the_defect_Å": 0.98, "in_the_perfect_film": "Ga at 1.84 Å (4 O), In at 2.08 Å (5 O), In at 2.27 Å (5 O)", "moved_from_there_Å": 0.51, "initial-state_shift_in_r²SCAN_eV": 1.1, "of_which_the_change_from_the_perfect_film_eV": 1.35, "shift_with_the_hole_eV": {"r²SCAN": 1.63, "LAK": 1.79, "HSE06": 1.66}}, {"line": "Ga 2p of atom 48", "is": "the most changed metal within 4 Å", "neighbours": "O at 1.81, 1.82, 1.84 and 1.92 Å; nearest metal Ga at 2.91 Å", "from_the_defect_Å": 2.51, "in_the_perfect_film": "O at 1.83, 1.84, 1.85 and 1.85 Å; nearest metal Ga at 2.85 Å", "moved_from_there_Å": 0.19, "initial-state_shift_in_r²SCAN_eV": 0.33, "of_which_the_change_from_the_perfect_film_eV": 0.43, "shift_with_the_hole_eV": {"r²SCAN": 0.35, "LAK": 0.37, "HSE06": 0.39}}], "other_atoms_within_4_Å": {"columns": "the atom (and its neighbours), its distance from the defect in Å, its initial-state shift in r²SCAN, and the change in that from the perfect film, in eV", "rows": ["O 126 (Ga3) 2.05 0.53 0.33", "O 174 (InGa2) 2.42 0.18 0.23", "In 6 (6 O, was 5 O) 2.61 0.66 0.26", "Ga 55 (4 O) 2.70 0.01 0.09", "Ga 65 (4 O) 2.83 0.51 0.13", "O 137 (InGa2) 2.91 0.70 0.14", "O 120 (InGa2) 2.92 0.09 0.13", "O 72 (In3Ga) 3.06 0.32 0.14", "O 89 (Ga3) 3.14 -0.05 0.11", "In 16 (5 O) 3.19 0.10 0.19", "O 144 (In2Ga2) 3.28 1.00 0.10", "O 92 (InGa2) 3.28 0.18 -0.09", "O 73 (In2Ga2, was InGa2) 3.36 0.38 0.17", "O 162 (InGa2) 3.43 0.20 0.16", "Ga 44 (5 O) 3.53 0.22 0.13", "Ga 41 (5 O) 3.56 -0.04 0.09", "O 85 (In2Ga) 3.73 -0.06 0.25", "Ga 70 (4 O) 3.75 -0.14 0.06", "O 133 (In2Ga) 3.81 0.19 0.14", "Ga 25 (5 O) 3.83 0.28 0.09", "In 13 (6 O) 3.98 0.49 0.13"]}, "initial-state_shifts_in_r²SCAN_of_the_cell's_107_O_other_than_a_hydroxyl's": {"mean_change_from_the_perfect_film_of_the_12_within_4_Å_eV": 0.15, "greatest_eV": {"here": 1.15, "at_the_same_sites_in_the_perfect_film": 1.1}, "number_over_+0.8_eV": {"here": 2, "at_the_same_sites_in_the_perfect_film": 2}}, "rough_addition_to_the_shifts_beside_the_defect_if_it_were_alone,_with_no_background_or_free_carriers,_as_a_point_charge_in_the_film's_calculated_static_permittivity_eV": 0.2, "mean_seconds_for_one_hole_on_16_vCPUs,_with_the_last_two_starting_from_r²SCAN's_orbitals": {"the start in PBEsol": 250, "r²SCAN": 403, "LAK": 480, "HSE06": 2542}, "run_times": ["r²SCAN ground state, with core levels and field gradients, in VASP, 2 runs (180 to 181 atoms): 566 to 616 s each on 16 vCPUs (Intel Xeon).", "single points with a core hole in r²SCAN, then LAK, then HSE06, in VASP, 2 runs (181 atoms): 3,134 to 4,219 s each on 16 vCPUs (AMD EPYC, Intel Xeon).", "LAK ground state, with core levels and field gradients, in VASP (181 atoms): 1,356 s on 16 vCPUs (Intel Xeon).", "HSE06 ground state, with core levels and field gradients, in VASP (181 atoms): 3,354 s on 16 vCPUs (AMD EPYC)."]}